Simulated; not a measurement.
{"formula": "C2H8Co3O10S2", "space_group": "P2_1/c", "property": "refractive index and optical absorption", "method": {"name": "r²SCAN+rVV10 by independent particles, moved to HSE06's gap, without excitons, local fields, phonons or spin–orbit coupling", "program": "dft", "known_error": "We have no test on magnets, and in our tests on 54 other crystals with direct gaps over 1.2 eV, it missed the refractive index measured below the gap by 3% on average."}, "notes": ["The onsets share the error of HSE06's gap. In our tests on 44 magnetic insulators of 3d metals, HSE06 missed the measured gap, mostly an edge of absorption, by 0.7 eV on average, and was usually too wide.", "Coordinates of k are in the reciprocal axes of the conventional cell.", "The remaining notes are on the crystal's structure and ground state.", "Without a U, the gap in r²SCAN+rVV10 of a compound with moments on an open d shell can be several times too narrow.", "r²SCAN+rVV10 can choose the wrong magnetic order, or give one to a crystal that really has none."], "caution": "Some of these results are doubtful; see the notes after them.", "structure": {"cell": {"a": 8.928, "b": 5.148, "c": 9.96, "beta": 92.66}, "sites": [["Co", "2a", 0, 0, 0], ["Co", "4e", 0.0823, 0.0228, 0.3599], ["H", "4e", 0.1573, 0.7323, 0.6709], ["H", "4e", 0.1955, 0.1532, 0.5948], ["H", "4e", 0.4178, 0.5217, 0.6328], ["H", "4e", 0.4922, 0.2712, 0.0664], ["C", "4e", 0.4976, 0.5597, 0.4305], ["O", "4e", 0.0582, 0.6585, 0.6823], ["O", "4e", 0.0963, 0.16, 0.552], ["O", "4e", 0.211, 0.6478, 0.4205], ["O", "4e", 0.2945, 0.2192, 0.3457], ["O", "4e", 0.3361, 0.6009, 0.2082], ["S", "4e", 0.3227, -0.0009, 0.8442]], "relaxed_in": "r²SCAN+rVV10", "starting_structure": "a measured one from the Crystallography Open Database"}, "values": {"refractive_index_at_long_wavelengths": 1.67, "electronic_permittivity": 2.79, "refractive_index_at_589_nm": 1.69, "refractive_index_at_589_nm_by_polarisation": {"at 6° from a": 1.66, "along b": 1.7, "nearly perpendicular to the ab plane": 1.71}, "birefringence_at_long_wavelengths": 0.046, "birefringence_at_589_nm": 0.053, "abbe_number": 57, "onset_of_direct_absorption_at_1_per_μm_eV": 4.62, "onset_above_band_gap_eV": 0.17, "onset_of_direct_absorption_at_10_per_μm_eV": 4.73, "direct_absorption_at_589_nm_per_μm": 0, "efficiency_of_an_ideal_solar_cell_0.5_μm_thick_by_direct_absorption_percent": 0.0}, "ground_state": {"method": "r²SCAN+rVV10", "program": "dft", "energy_above_hull_meV_per_atom": 152, "magnetic_order": "antiferromagnetic"}, "notes_on_the_results": {"notes": ["Every transition is moved up by 3.08 eV, which makes the least direct gap 4.45 eV, as in HSE06. That is also its band gap.", "The transition across r²SCAN+rVV10's least direct gap, at the zone-boundary point k = (0.5, 0.5, −0.5), is forbidden or nearly so: its Kane energy 2|p|²/m is under 0.01 eV. No transition at that point up to 3.0 eV higher has a mean Kane energy of 1 eV.", "Some polarisation reaches 1 per μm at 4.60 eV, and at 5.18 eV all of them do, a spread of 0.58 eV. The first polarisation lies along b and the last nearly perpendicular to the bc plane, 90° apart.", "Up to 11 eV, the mean ε₂, smoothed by 0.1 eV, has peaks of 0.53 at 4.8 eV, 0.54 at 5.3 eV, 0.45 at 6.1 eV and 1.9 at 10.2 eV.", "The shift exceeds the gap that it corrects, so the strength of the absorption near the edge is uncertain. Where that absorption is strong, the index is uncertain too, even at long wavelengths. In a magnet one shift for all transitions is crude, and those within an ion's own shell, which colour many such crystals, are missing."]}, "run_times": {"this_property": ["HSE06 single point with band energies (50 atoms, 18 k-points, bands at 7 k-points, spin-polarised): 2.5 min on 16 vCPUs (AMD EPYC).", "r²SCAN+rVV10 single point with independent-particle optics (50 atoms, 90 k-points, 45-point k-mesh for the optics, 284 bands, k·p interpolation between the k-points, spin-polarised): 3.3 min on 16 vCPUs (AMD EPYC).", "r²SCAN+rVV10 single point with independent-particle optics (50 atoms, 90 k-points, 1 k-point for the optics, 90 empty bands, spin-polarised): 4.8 min on 16 vCPUs (AMD EPYC).", "Together these used 2.8 vCPU-hours."]}}